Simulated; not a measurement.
{"formula": "MgZn3Se4", "space_group": "P-43m", "property": "a dopant's or impurity's charge states, levels and formation energy", "of": {"defect": "Sn on Se's site"}, "series": ["Guests on Se's site in MgZn3Se4 (P-43m)", "Sn on Se's site in different crystals"], "results": {"r²SCAN": {"method": {"name": "r²SCAN supercell at one k-point, searched from several starting structures in PBEsol, with more supplied afterwards, corrected for its size, and set against HSE06's band edges, with the energies of the states that are stable or nearly so from a larger supercell of 96 atoms", "program": "VASP 6.6.1 for the supercells and the alignment of the band edges, and our DFT code for the host's permittivities, gap in HSE06 and competing phases, with our own scripts for the search, the relaxations and the size correction", "known_error": "As it's run here, against 16 measured levels of s and p elements on a site (12 in Si or Ge), this method was 0.09 eV off on average, or 7% of the gap (34% at worst), where guessing mid-gap is 31% off. That passed our mark. It gave no value for 2 more. The tests of the method as it's run here weren't blind: the calculation, and our rules for which values count, were refined after results on those cases had been seen, though nothing was fitted to them. Formation energies were checked only for 8 interstitial 3d metals in Si, and were 0.43 eV (16%) from measured ones on average, and mostly too low.", "formation_energies": "They are VASP's, all shifted by under 0.01 eV, which is our DFT code's difference from it on single points at a charge of 0, each with its own elements. That is because VASP's PAW files here are lighter."}, "values": {"host_band_gap_in_HSE06_eV": 2.64, "stable_charges": [4, 1, 0, -1], "further_charges_may_be_stable": true, "transition_levels": [{"charges": "+4/+1", "above_valence_band_eV": 0.86, "below_conduction_band_eV": 1.78}, {"charges": "+1/0", "above_valence_band_eV": 1.1, "below_conduction_band_eV": 1.53}, {"charges": "0/-1", "above_valence_band_eV": 1.82, "below_conduction_band_eV": 0.82}], "formation_energy_with_fermi_level_at_valence_band_top_eV": {"+4": -1.11, "+3": -0.03, "+2": 0.66, "+1": 1.46, "0": 2.57, "-1": 4.39, "-2": 7.19}, "formation_energy_with_fermi_level_in_mid_gap_eV": 2.57, "growth_for_these_energies": {"favours_the_defect": "most", "chemical_potentials_from_elements_at_0_K_eV": {"Sn": 0.0, "Se": -1.7}, "in_equilibrium_with": ["the phases into which the crystal would decompose, in its place", "elemental Sn", "elemental Zn", "solid ZnSe from the Materials Project"]}, "unpaired_electrons": {"+4": 0, "+1": 1, "0": null, "-1": 1}, "capture_of_a_carrier": {"charge_before": 1, "captures": "electron", "zero_phonon_line_eV": 1.53, "relaxation_energy_eV": 0.96, "mean_phonon_energy_meV": 17, "huang_rhys_factor": 58.0, "classical_barrier_to_nonradiative_capture_eV": 0.09, "emission_peak_if_radiative_eV": 0.57, "emission_width_at_300_K_eV": 0.53}}, "bader_charges": {"method": "Bader's partition of r²SCAN's density in our DFT code, on VASP's structures and spins, in units of e. They are usually much smaller than formal charges.", "by_the_cell's_charge": {"+4": {"guest": 0.94, "atom_that_it_replaces": -1.04, "nearest_neighbours": [{"element": "Mg", "count": 1, "mean_charge": 1.69, "in_the_perfect_crystal": 1.64}, {"element": "Se", "count": 3, "mean_charge": -0.92, "in_the_perfect_crystal": -1.04}]}, "+1": {"guest": 0.0, "atom_that_it_replaces": -1.04, "nearest_neighbours": [{"element": "Mg", "count": 1, "mean_charge": 1.62, "in_the_perfect_crystal": 1.64}, {"element": "Zn", "count": 3, "mean_charge": 0.63, "in_the_perfect_crystal": 0.84}, {"element": "Se", "count": 1, "mean_charge": -1.0, "in_the_perfect_crystal": -1.04}]}, "0": {"guest": -0.39, "atom_that_it_replaces": -1.04, "nearest_neighbours": [{"element": "Mg", "count": 1, "mean_charge": 1.6, "in_the_perfect_crystal": 1.64}, {"element": "Zn", "count": 3, "mean_charge": 0.62, "in_the_perfect_crystal": 0.84}]}, "−1": {"guest": -0.55, "atom_that_it_replaces": -1.04, "nearest_neighbours": [{"element": "Mg", "count": 1, "mean_charge": 1.59, "in_the_perfect_crystal": 1.64}, {"element": "Zn", "count": 3, "mean_charge": 0.54, "in_the_perfect_crystal": 0.84}]}}}, "second_code": {"method": "Our DFT code repeated the stable states in r²SCAN as single points on VASP's structures and spins, with its own PAW files and its own energies of the elements. It then searched each for a lower electronic state, with the spin free and the atoms held. The structures, the band edges, any change in a larger supercell and any hydrogen-like estimate are taken from the first calculation, so those aren't checked.", "levels_above_valence_band": {"(+4/+1)": {"VASP_eV": 0.86, "dft_eV": 0.87, "difference_as_percent_of_the_gap": 0.5}, "(+1/0)": {"VASP_eV": 1.1, "dft_eV": 1.12, "difference_as_percent_of_the_gap": 0.8}, "(0/−1)": {"VASP_eV": 1.82, "dft_eV": 1.82, "difference_as_percent_of_the_gap": 0.0}}, "formation_energy_from_the_elements_in_mid_gap": {"VASP_eV": 4.27, "dft_eV": 4.27, "difference_as_percent": 0.0}, "search_by_charge": {"+4": "It found no state more than 0.05 eV lower.", "+1": "It found no state more than 0.05 eV lower.", "0": "It found no state more than 0.05 eV lower.", "−1": "It found no state more than 0.05 eV lower."}}, "g0w0": {"method": "Our DFT code ran G₀W₀ from r²SCAN, without spin–orbit coupling, on the host's own cell, with a k-mesh of 3×3×3, and on the defect's closed shells, with the supercell's 48 sites and one k-point. A closed shell's quasiparticle gives the level with the atoms held, and our own code corrects that for the cell's size, taking its charge as a point. VASP's energy of the relaxation that follows is added where an electron leaves, and subtracted where one arrives. A level that takes several electrons at once is the mean of its steps. These levels weren't converged in the cell's size or checked against measurements, and a d or f level can depend strongly on the functional from which G₀W₀ starts.", "host's_gap_eV": 3.07, "levels": {"(+4/+1)": {"r²SCAN's_level_as_percent_of_HSE06's_gap": 33, "G₀W₀'s_level_above_its_valence_band_eV": 1.07, "as_percent_of_its_gap": 35, "steps": [{"from_charge": 4, "to_charge": 3, "G₀W₀'s_level_with_the_atoms_held_eV": 2.23, "r²SCAN's_relaxation_energy_eV": 0.84, "change_in_a_larger_supercell_eV": -0.07}, {"from_charge": 2, "to_charge": 3, "G₀W₀'s_level_with_the_atoms_held_eV": 0.32, "r²SCAN's_relaxation_energy_eV": 0.84, "change_in_a_larger_supercell_eV": -0.34}, {"from_charge": 2, "to_charge": 1, "G₀W₀'s_level_with_the_atoms_held_eV": 2.08, "r²SCAN's_relaxation_energy_eV": 0.92, "change_in_a_larger_supercell_eV": -0.09}]}}}}, "HSE06": {"method": {"name": "HSE06 supercell at one k-point, with the atoms relaxed from where r²SCAN left them after a search in PBEsol, and from the structures that were supplied afterwards, and corrected for its size, with r²SCAN's changes of energy in a larger supercell of 96 atoms", "program": "Our DFT code, after the semilocal runs in VASP 6.6.1, with our own scripts for the search, the relaxations and the size correction", "known_error": "As it's run here, against 18 measured levels of s and p elements on a site (13 in Si or Ge), this method was 0.08 eV off on average, or 9% of the gap (36% at worst), and mostly too high, where guessing mid-gap is 32% off. That passed our mark. The tests of the method as it's run here weren't blind: the calculation, and our rules for which values count, were refined after results on those cases had been seen, though nothing was fitted to them."}, "values": {"host_band_gap_eV": 2.64, "stable_charges": [4, 1, 0, -1], "further_charges_may_be_stable": true, "transition_levels": [{"charges": "+4/+1", "above_valence_band_eV": 0.96, "below_conduction_band_eV": 1.68}, {"charges": "+1/0", "above_valence_band_eV": 1.16, "below_conduction_band_eV": 1.48}, {"charges": "0/-1", "above_valence_band_eV": 1.91, "below_conduction_band_eV": 0.73}]}}, "DD-RSH-CAM": {"method": {"name": "DD-RSH-CAM supercell at one k-point, with the atoms relaxed from where r²SCAN left them after a search in PBEsol, and from the structures that were supplied afterwards, and corrected for its size, with r²SCAN's changes of energy in a larger supercell of 96 atoms", "program": "Our DFT code, after the semilocal runs in VASP 6.6.1, with our own scripts for the search, the relaxations and the size correction", "known_error": "As it's run here, against 16 measured levels of s and p elements on a site (13 in Si or Ge), this method was 0.10 eV off on average, or 10% of the gap (42% at worst), and mostly too high, where guessing mid-gap is 31% off. That passed our mark. It gave no value for 2 more. The tests of the method as it's run here weren't blind: the calculation, and our rules for which values count, were refined after results on those cases had been seen, though nothing was fitted to them."}, "values": {"host_band_gap_eV": 3.37, "stable_charges": [4, 1, 0, -1, -2], "further_charges_may_be_stable": true, "transition_levels": [{"charges": "+4/+1", "above_valence_band_eV": 1.36, "below_conduction_band_eV": 2.02}, {"charges": "+1/0", "above_valence_band_eV": 1.57, "below_conduction_band_eV": 1.81}, {"charges": "0/-1", "above_valence_band_eV": 2.33, "below_conduction_band_eV": 1.04}, {"charges": "-1/-2", "above_valence_band_eV": 3.24, "below_conduction_band_eV": 0.14}], "capture_of_a_carrier": {"charge_before": 1, "captures": "electron", "zero_phonon_line_eV": 1.81, "relaxation_energy_eV": 0.51, "mean_phonon_energy_meV": 21, "huang_rhys_factor": 23.9, "classical_barrier_to_nonradiative_capture_eV": 0.84, "emission_peak_if_radiative_eV": 1.3, "emission_width_at_300_K_eV": 0.39}}}}, "agreement": "The functionals r²SCAN, HSE06 and DD-RSH-CAM agree that this defect can turn positive (a donor level) or negative (an acceptor level), but not on its charges: in r²SCAN and HSE06 it is stable at a charge of +4, +1, 0 and −1; in DD-RSH-CAM at +4, +1, 0, −1 and −2. A level counts here however deep it is, and needn't dope the crystal. Further charges may be stable in each. Of the levels that can be compared, (+4/+1) differs most: r²SCAN, HSE06 and DD-RSH-CAM put it 33%, 36% and 40% of the way up their gaps, and differ by 7% of the gap. These results aren't independent: they share the structures that were supplied, the hybrids otherwise start from r²SCAN's structures and spins, or from each other's, and try no other charge, and r²SCAN takes HSE06's band edges. At a charge of 0 their spins differ, with a net moment of 2 μB in r²SCAN, 0 μB in HSE06 and 0 μB in DD-RSH-CAM.", "formation_energy_from_the_elements_in_mid_gap": {"about": "The guest comes from its element at 0 K, and any atom that it replaces returns to its own, so no compound limits their chemical potentials. The Fermi level is in the middle of HSE06's gap, and each method has its own lowest charge there. The elements have r²SCAN's structures and magnetic orders in each method, but for weak moments and moves worth under 0.05 eV, and any change that r²SCAN found in a larger supercell is added in each. Unless it's noted otherwise, the r²SCAN and rev-vdW-DF2 values are VASP's, shifted by our DFT code's difference from it on single points in r²SCAN. The HSE06 value comes from the same code and supercells as its levels, with no dispersion forces. The rev-vdW-DF2 value comes from single points in VASP on r²SCAN's structures and spins, at each charge within 0.5 eV of the lowest in r²SCAN. HSE06's and rev-vdW-DF2's formation energies haven't been checked against measurements.", "r²SCAN": {"program": "VASP, shifted towards our DFT code", "charge": 0, "energy_eV": 4.27}, "HSE06": {"program": "our DFT code", "charge": 0, "energy_eV": 4.4, "by_charge_with_fermi_level_at_valence_band_top_eV": {"+4": 0.36, "+1": 3.24, "0": 4.4, "−1": 6.31}}, "rev-vdW-DF2": {"program": "VASP, shifted towards our DFT code", "charge": 0, "energy_eV": 3.96}, "agreement": {"on_the_sign": "they agree", "spread_eV": 0.44, "spread_as_percent_of_the_mean_size": 10}}, "explaining_quantities": {"about": "These are for the first supercell, and the charges that came out stable, except those whose energy is only an estimate. Each functional relaxes from the last one's structure, and stops once it's predicted to gain under 8 meV more (16 in r²SCAN, after its first step), so distances may be a few hundredths of an Å off its own minimum, or still the last one's. One k-point can split bonds that should be equal, by as much as 6% for a soft centre in a narrow gap, and so a splitting of that size doesn't show a real distortion. A guest's move off its site may be false too. Orbitals are Kohn–Sham ones at the supercell's one k-point, which misses the band edges, and count from that functional's own valence-band top with no correction for the cell's charge, so they aren't transition levels. The nearest atoms needn't all be bonded.", "host_band_edges_on_r²SCAN's_structure_with_the_mean_potentials_aligned": {"r²SCAN": {"valence_band_top_eV": 0.0, "conduction_band_bottom_eV": 2.12}, "HSE06": {"valence_band_top_eV": -0.35, "conduction_band_bottom_eV": 2.29}}, "host_static_permittivity_in_r²SCAN_principal_values": [8.8, 8.8, 8.8], "r²SCAN": {"moments_and_shares": "within VASP's atomic spheres", "nearest_atoms_of_the_replaced_atom_Å": {"Zn": [2.46, 2.46, 2.47], "Mg": [2.54]}, "by_charge": {"+4": {"nearest_atoms_Å": {"Se": [2.78, 2.79, 2.8], "Mg": [3.2]}, "guest_off_its_site_Å": 1.76, "largest_move_of_a_host_atom_Å": 2.42, "the_cell's_moment_μB": 0, "highest_filled_orbital": {"eV": -0.41, "percent_on_the_guest": 1}, "lowest_empty_orbital": {"eV": 2.57, "percent_on_the_guest": 42}}, "+1": {"nearest_atoms_Å": {"Zn": [2.55, 2.66, 2.71], "Se": [2.94]}, "guest_off_its_site_Å": 0.61, "largest_move_of_a_host_atom_Å": 0.79, "the_cell's_moment_μB": 1, "moment_on_the_guest_μB": 0.27, "highest_filled_orbital": {"eV": 0.44, "percent_on_the_guest": 37}, "lowest_empty_orbital": {"eV": 1.23, "percent_on_the_guest": 40}}, "0": {"is_settled": false, "no_atom_moved_in_this_functional": true, "nearest_atoms_Å": {"Zn": [2.54, 2.6, 2.66], "Mg": [2.84]}, "guest_off_its_site_Å": 0.1, "largest_move_of_a_host_atom_Å": 0.23, "the_cell's_moment_μB": 2, "moment_on_the_guest_μB": 0.56, "highest_filled_orbital": {"eV": 0.82, "percent_on_the_guest": 37}, "lowest_empty_orbital": {"eV": 1.47, "percent_on_the_guest": 38}}, "-1": {"no_atom_moved_in_this_functional": true, "nearest_atoms_Å": {"Zn": [2.51, 2.51, 2.51], "Mg": [2.78]}, "guest_off_its_site_Å": 0.11, "largest_move_of_a_host_atom_Å": 0.13, "the_cell's_moment_μB": 1, "moment_on_the_guest_μB": 0.29, "highest_filled_orbital": {"eV": 1.12, "percent_on_the_guest": 35}, "lowest_empty_orbital": {"eV": 2.19, "percent_on_the_guest": 49}}}}, "HSE06": {"moments_and_shares": "Hirshfeld's and Voronoi's, in our DFT code", "nearest_atoms_of_the_replaced_atom_Å": {"Zn": [2.46, 2.46, 2.47], "Mg": [2.54]}, "by_charge": {"+4": {"nearest_atoms_Å": {"Se": [2.75, 2.76, 2.76], "Mg": [3.18]}, "guest_off_its_site_Å": 1.79, "largest_move_of_a_host_atom_Å": 2.42, "the_cell's_moment_μB": 0, "highest_filled_orbital": {"eV": -0.42, "percent_on_the_guest": 4}, "lowest_empty_orbital": {"eV": 3.17, "percent_on_the_guest": 36}}, "+1": {"nearest_atoms_Å": {"Zn": [2.58, 2.69, 2.74], "Se": [2.88]}, "guest_off_its_site_Å": 0.65, "largest_move_of_a_host_atom_Å": 0.8, "the_cell's_moment_μB": 1, "moment_on_the_guest_μB": 0.44, "highest_filled_orbital": {"eV": 0.65, "percent_on_the_guest": 35}, "lowest_empty_orbital": {"eV": 1.85, "percent_on_the_guest": 36}}, "0": {"nearest_atoms_Å": {"Zn": [2.55, 2.56, 2.58], "Se": [2.97], "Mg": [3.05]}, "guest_off_its_site_Å": 0.57, "largest_move_of_a_host_atom_Å": 0.81, "the_cell's_moment_μB": 0, "highest_filled_orbital": {"eV": 0.95, "percent_on_the_guest": 32}, "lowest_empty_orbital": {"eV": 2.56, "percent_on_the_guest": 31}}, "-1": {"nearest_atoms_Å": {"Zn": [2.52, 2.52, 2.52], "Mg": [2.79]}, "guest_off_its_site_Å": 0.13, "largest_move_of_a_host_atom_Å": 0.13, "the_cell's_moment_μB": 1, "moment_on_the_guest_μB": 0.5, "highest_filled_orbital": {"eV": 1.26, "percent_on_the_guest": 30}, "lowest_empty_orbital": {"eV": 2.7, "percent_on_the_guest": 37}}}}, "DD-RSH-CAM": {"moments_and_shares": "Hirshfeld's and Voronoi's, in our DFT code", "nearest_atoms_of_the_replaced_atom_Å": {"Zn": [2.47, 2.47, 2.47], "Mg": [2.53]}, "by_charge": {"+4": {"nearest_atoms_Å": {"Se": [2.74, 2.74, 2.74], "Mg": [3.16]}, "guest_off_its_site_Å": 1.79, "largest_move_of_a_host_atom_Å": 2.42, "the_cell's_moment_μB": 0, "highest_filled_orbital": {"eV": -0.4, "percent_on_the_guest": 6}, "lowest_empty_orbital": {"eV": 3.76, "percent_on_the_guest": 36}}, "+1": {"nearest_atoms_Å": {"Zn": [2.59, 2.71, 2.76], "Se": [2.87], "Mg": [3.22]}, "guest_off_its_site_Å": 0.65, "largest_move_of_a_host_atom_Å": 0.82, "the_cell's_moment_μB": 1, "moment_on_the_guest_μB": 0.46, "highest_filled_orbital": {"eV": 0.79, "percent_on_the_guest": 38}, "lowest_empty_orbital": {"eV": 2.47, "percent_on_the_guest": 38}}, "0": {"nearest_atoms_Å": {"Zn": [2.57, 2.57, 2.59], "Se": [2.97], "Mg": [3.02]}, "guest_off_its_site_Å": 0.56, "largest_move_of_a_host_atom_Å": 0.82, "the_cell's_moment_μB": 0, "highest_filled_orbital": {"eV": 1.15, "percent_on_the_guest": 34}, "lowest_empty_orbital": {"eV": 3.16, "percent_on_the_guest": 32}}, "-1": {"nearest_atoms_Å": {"Zn": [2.54, 2.54, 2.54], "Mg": [2.79]}, "guest_off_its_site_Å": 0.14, "largest_move_of_a_host_atom_Å": 0.15, "the_cell's_moment_μB": 1, "moment_on_the_guest_μB": 0.51, "highest_filled_orbital": {"eV": 1.51, "percent_on_the_guest": 32}, "lowest_empty_orbital": {"eV": 3.31, "percent_on_the_guest": 38}}, "-2": {"nearest_atoms_Å": {"Zn": [2.5, 2.51, 2.51], "Mg": [2.62]}, "guest_off_its_site_Å": 0.1, "largest_move_of_a_host_atom_Å": 0.19, "the_cell's_moment_μB": 0, "highest_filled_orbital": {"eV": 2.11, "percent_on_the_guest": 37}, "lowest_empty_orbital": {"eV": 5.04, "percent_on_the_guest": 1}}}}}, "structure": {"host": {"relaxed_in": "r²SCAN", "relaxed_by": "our DFT code", "cell": {"a": 5.738}, "sites": [["Mg", "1a", 0, 0, 0], ["Zn", "3c", 0, 0.5, 0.5], ["Se", "4e", 0.2562, 0.2562, 0.2562]], "starting_structure": "an ordered model of a disordered alloy, made by putting other elements into a structure from the Materials Project or the Crystallography Open Database and relaxing it with the learned potential PET-OMat"}, "defect_in_r²SCAN": {"supercell_vectors_Å": [[-5.738, -5.738, 5.738], [-5.738, 5.738, 5.738], [-5.738, 0.0, -11.475]], "the_16_nearest_atoms_from_the_guest_by_charge_Å": {"+4": [["Se", -1.86, 0.91, -1.86], ["Se", -1.85, -1.87, 0.93], ["Se", 0.94, -1.87, -1.85], ["Mg", -1.85, -1.84, -1.86], ["Zn", 2.73, -0.79, 2.73], ["Zn", -0.78, 2.74, 2.75], ["Zn", 2.76, 2.75, -0.78], ["Zn", 2.4, -0.45, -3.33], ["Zn", -0.39, -3.35, 2.39], ["Zn", -3.35, -0.46, 2.38], ["Zn", -0.47, 2.42, -3.33], ["Zn", 2.38, -3.36, -0.4], ["Zn", -3.34, 2.41, -0.47], ["Se", 3.83, -1.92, 0.96], ["Se", 0.99, 3.82, -1.95], ["Se", -1.96, 3.82, 0.99]], "+1": [["Zn", -2.34, 0.7, 0.74], ["Zn", 1.47, 1.09, -1.93], ["Zn", 1.51, -1.96, 1.09], ["Se", -0.08, 2.09, 2.06], ["Mg", -1.92, -1.84, -1.82], ["Se", 2.81, -0.41, 2.43], ["Se", 2.83, 2.47, -0.45], ["Se", -0.23, 2.32, -3.25], ["Se", -0.1, -3.33, 2.34], ["Zn", 1.32, 3.83, 0.91], ["Zn", 1.33, 0.98, 3.82], ["Se", -3.37, 2.5, -0.42], ["Se", -3.36, -0.47, 2.52], ["Se", 2.69, -0.45, -3.34], ["Se", 2.68, -3.38, -0.49], ["Zn", 4.21, 0.96, 0.92]], "0, not settled": [["Zn", -1.72, 1.29, 1.35], ["Zn", 1.54, 1.33, -1.61], ["Zn", 1.56, -1.65, 1.39], ["Mg", -1.69, -1.62, -1.62], ["Se", -0.08, 2.72, 2.72], ["Se", 2.8, -0.04, 2.76], ["Se", 2.82, 2.78, -0.07], ["Se", -0.05, 2.71, -2.97], ["Se", -0.01, -3.0, 2.73], ["Se", -3.08, 2.79, -0.05], ["Se", 2.84, -3.07, -0.1], ["Se", -3.1, -0.08, 2.81], ["Se", 2.84, -0.09, -3.07], ["Se", -0.07, -3.0, -2.99], ["Se", -3.03, -3.03, -0.02], ["Se", -3.03, -0.03, -3.02]], "-1": [["Zn", 1.32, 1.35, -1.65], ["Zn", -1.66, 1.35, 1.31], ["Zn", 1.32, -1.68, 1.33], ["Mg", -1.62, -1.59, -1.62], ["Se", 2.74, -0.07, 2.74], ["Se", -0.1, 2.77, 2.76], ["Se", 2.77, 2.77, -0.1], ["Se", -3.06, -0.05, 2.77], ["Se", 2.78, -0.05, -3.06], ["Se", 2.8, -3.09, -0.05], ["Se", -3.09, 2.82, -0.07], ["Se", -0.05, -3.09, 2.81], ["Se", -0.07, 2.82, -3.09], ["Se", -0.06, -3.02, -3.01], ["Se", -3.01, -3.02, -0.06], ["Se", -3.02, -0.03, -3.03]]}}}, "notes": {"on all the methods": ["Charges from +4 to −2 were calculated, in a supercell of 48 atoms whose images lie 9.9 Å apart. There, at one mean-value k-point, away from Γ, VASP relaxed 116 defect structures with PBEsol, and then, with r²SCAN, the best at each charge that the defect held. A relaxation stops, often at its first step in the second functional, once it is predicted to gain under 4 meV more in the first or 8 meV in the second (16 after its first step), and that gain is counted. One that runs out of steps may have up to 50 meV left. The size correction (after Kumagai and Oba) uses a static permittivity of 8.8. Of the structures in PBEsol, 60 began from random distortions, at charges of +4, +3, +2, +1, 0, −1 and −2, and three of these came to no usable end. Where PBEsol left other forms near the best there, the lowest few were relaxed in r²SCAN too. Last, 16 in PBEsol began from the best structure of a nearby charge. That stage found no clearly lower state that is counted. Since the first supercell's size can decide between close structures, eight more of them, at charges of +4, +3, +2 and +1, were relaxed in r²SCAN in a larger one too. No clearly lower state came of that. After all that, one more structure was supplied, since earlier runs suggested a lower state or a further stable charge. At +4 there was one that this study's own search had found and set aside, since atoms that it pushes outwards end in the far half of the first supercell. That one was relaxed in r²SCAN in the first supercell and, if it was sound there, in the larger one, which decides. That lowered r²SCAN's own state by 0.72 eV at +4. A form that had been set aside was also relaxed in PBEsol at any nearby charges that the defect held, and was supplied there only if it then seemed likely to win. At +4 one Mg that has left its site ends 4.9 Å from the defect's centre in the first supercell. Such a form may be two defects that would part further in a crystal, and the size correction takes its charge as one point, so its energy is less sure than usual.", "No charge more positive than +4 was calculated, though it may reach one, so a level may be missing, and the formation energy too high.", "Only the nearest neighbours are listed, so longer bonds may be left out.", "Every value leaves out spin–orbit coupling, which in r²SCAN narrows the host's gap by 0.12 eV (6%).", "The host was relaxed with its symmetry kept. On a coarser k-mesh that both codes took, VASP's gap with the supercell's PAW files differs from our DFT code's in HSE06 by −0.017 eV (−0.7%), and in DD-RSH-CAM by −0.040 eV (−1.2%).", "DD-RSH-CAM's share of exact exchange comes from the electronic permittivity in r²SCAN, and wasn't made self-consistent. Fitted to the screening in the random-phase approximation on r²SCAN's bands, its inverse range is 1.21 Å⁻¹.", "The search can still miss a lower structure. In 91 settled defects of a random sample, twelve further random starting structures at each charge that they held lowered the least energy at some Fermi level by over 0.1 eV in 11, in r²SCAN's first supercell. The median of those falls was 0.4 eV (17% of the gap), and the largest 1.9 eV. Counting unstable charges too, 27 of 424 states fell by over 0.1 eV. This record's values include no such further random structures.", "To scale any error here, 0.1 eV is 3.8% of this crystal's gap in HSE06. The tests and other runs of ours that the methods' notes cite mostly used earlier builds of the programs."], "on r²SCAN": ["Aligned by the mean electrostatic potential, HSE06's valence-band top lies 0.35 eV below r²SCAN's, and its conduction-band bottom 0.17 eV above r²SCAN's, whose gap is 2.12 eV with the supercell's settings. Unless it is said below, a deep level stays put while those edges move, so its depth changes by that edge's shift.", "With r²SCAN, VASP also relaxed the states that are stable or nearly so in a larger supercell, of 96 atoms whose images lie 14.1 Å apart, and corrected them likewise. That changed their energies by +0.49 eV at +4, +0.43 eV at +3, +0.09 eV at +2, 0.00 eV at +1, −0.04 eV at 0, +0.01 eV at −1 and +0.05 eV at −2. The results include those changes, while the structures and the relaxation that follows a capture are the first cell's. Any other charge takes the change of the nearest one that was repeated. Counting from the valence-band top, the first cell alone gave (+4/+1) at 1.02 eV; (+1/0) at 1.14 eV; (0/−1) at 1.77 eV. A still larger cell might move (+4/+1) by up to as much again, either way.", "The level (+4/+1) takes more than one electron at once (negative U), and there the charge +3 lies 0.22 eV higher and +2 lies 0.06 eV higher.", "At a charge of −1, with one unpaired electron and 57% of the atoms' spin on one Sn, it has 3 Zn at 2.51 Å and 1 Mg at 2.78 Å, where Se had 3 Zn at 2.46 Å and 1 Mg at 2.55 Å. At a charge of 0, with two unpaired electrons and 51% of the atoms' spin on one Sn, it has 3 Zn at 2.54 to 2.66 Å and 1 Mg at 2.84 Å, where Se had 3 Zn at 2.46 Å and 1 Mg at 2.55 Å. At a charge of +1, with one unpaired electron and 45% of the atoms' spin on one Sn, it has 3 Zn at 2.55 to 2.71 Å, 1 Se at 2.94 Å and 1 Mg at 3.22 Å, where Se had 3 Zn at 2.46 Å and 1 Mg at 2.55 Å, and lies 0.6 Å off the site, and one Zn atom has moved 0.8 Å off its site. At a charge of +4, it has 3 Se at 2.79 Å and 1 Mg at 3.20 Å, where Se had 3 Zn at 2.46 Å and 1 Mg at 2.55 Å (of which 3 Zn are now 3.94 to 3.97 Å away), and lies 1.8 Å off the site, and one Mg atom has moved 2.4 Å away from the defect's site.", "At a charge of +2 it or the atoms near it can rearrange, but the best such structure that was found misses being stable by 0.06 eV where it comes nearest: it has 2 Zn at 2.63 Å and 1 Se at 2.82 Å, where Se had 3 Zn at 2.46 Å and 1 Mg at 2.55 Å (of which 1 Mg is now 3.67 Å away and 1 Zn is now 3.97 Å away), and lies 1.0 Å off the site, and one Mg atom has moved 1.8 Å away from the defect's site.", "These energies put the crystal 14 meV per atom above its competing phases of other formulas, which is within the functional's error, so it is taken as level with them, which narrows the chemical potentials' range or fixes them.", "At a charge of +1 the defect can capture an electron from the conduction-band bottom, which frees 1.53 eV. The atoms then move, by 10.0 amu^½ Å in mass-weighted distance, and give 0.96 eV to phonons, so the emission peaks at 0.57 eV. Of that relaxation, 0.10 eV is the correction for the cell's size, mostly for the ions' polarisation beyond it. The motion and its forces are only those within the cell. By the forces that set off that motion, the phonons' mean energy is 17 meV, and so the Huang–Rhys factor is 58. That makes the band 0.30 eV wide at half its height in the cold, and 0.53 eV at 300 K. The two states' parabolas cross 0.09 eV up, which is the classical barrier to capture without light. Any error in HSE06's gap passes into these energies. Stiff modes rule the phonons' mean energy, so the Huang–Rhys factor is a lower bound. In our tests of an earlier version of this method in GaN, emission peaks were 0.15 to 0.9 eV too low, or 4 to 26% of its gap.", "The spin isn't settled, since in the first supercell, with no unpaired electrons the charge of 0 lies only about 0.03 eV higher than with two.", "With the Fermi level less than 0.28 eV above the valence-band top its energy is below zero, so it would form until it had pushed the Fermi level back.", "The size correction reaches 2.4 eV in the first supercell, so the energy at a charge of +4 is less sure. HSE06 often makes so wide a gap too narrow, by a few tenths of an eV or, in the widest, by over 2 eV, so levels may lie further from one edge or both than is given, and one just inside the true gap may be missed. The edges' error also passes into the formation energies of charged states, and of those with a shallow or localised carrier.", "The chemical potentials rest on energies at 0 K in r²SCAN, by our DFT code, of the elements, the host and any competing phases, each relaxed within its symmetry and searched for lower magnetic states in small cells. Those phases were picked from lists of known and predicted crystals by earlier calculations and learned potentials' estimates, so one may have been missed. Unmeasured cells that seem to be only the host with a little of the guest weren't counted."], "on HSE06": ["Our DFT code then relaxed the perfect cell and ten of the defect's structures in HSE06, on the same lattice. The perfect cell's atoms hardly moved. The valence-band top and the gap of 2.64 eV are HSE06's by our DFT code for the crystal's own cell, whose atoms were relaxed likewise, but on a k-mesh and with its symmetry kept. That hardly changed the gap.", "At each structure's end our DFT code searched for a lower electronic state, with the net spin free. The atoms were held in that search, so it can miss a state that is lower only once they have moved. For the states that count it found none more than 0.03 eV lower.", "Last, this hybrid relaxed the defect straight from each supplied structure. At +4 that gave the state that counts, whose gain on relaxing is from there.", "With r²SCAN, VASP also relaxed the states that are stable or nearly so in a larger supercell, of 96 atoms whose images lie 14.1 Å apart, and corrected them likewise. That changed their energies by +0.49 eV at +4, +0.43 eV at +3, +0.09 eV at +2, 0.00 eV at +1, −0.04 eV at 0, +0.01 eV at −1 and +0.05 eV at −2. HSE06 wasn't run in that cell, and its energies at those charges are given the same changes. A still larger cell might move a level by up to as much again, either way. Any other charge takes the change of the nearest one that was repeated.", "As the Fermi level rises through the gap, the defect's charge goes from +4 to +1, then 0, then −1. (+4/+1) lies 0.96 eV above the valence-band top and 1.68 eV below the conduction-band bottom. It takes more than one electron at once (negative U), and there the charge +3 lies 0.21 eV higher and +2 lies 0.04 eV higher. (+1/0) lies 1.16 eV above the valence-band top and 1.48 eV below the conduction-band bottom. (0/−1) lies 1.91 eV above the valence-band top and 0.73 eV below the conduction-band bottom.", "Counting from the valence-band top, the study from r²SCAN's energies, in the same gap, has (+4/+1) at 0.86 eV; (+1/0) at 1.11 eV; (0/−1) at 1.82 eV.", "At a charge of −1, with one unpaired electron and 49% of the atoms' spin on one Sn, it has 3 Zn at 2.52 Å and 1 Mg at 2.79 Å, where Se had 3 Zn at 2.46 Å and 1 Mg at 2.55 Å. At a charge of 0, it has 3 Zn at 2.55 to 2.58 Å, 1 Se at 2.97 Å and 1 Mg at 3.05 Å, where Se had 3 Zn at 2.46 Å and 1 Mg at 2.55 Å, and lies 0.6 Å off the site, and one Zn atom has moved 0.8 Å off its site. At a charge of +1, with one unpaired electron and 44% of the atoms' spin on one Sn, it has 3 Zn at 2.58 to 2.74 Å, 1 Se at 2.88 Å and 1 Mg at 3.27 Å, where Se had 3 Zn at 2.46 Å and 1 Mg at 2.55 Å, and lies 0.7 Å off the site, and one Zn atom has moved 0.8 Å off its site. At a charge of +4, it has 3 Se at 2.76 Å and 1 Mg at 3.18 Å, where Se had 3 Zn at 2.46 Å and 1 Mg at 2.55 Å (of which 3 Zn are now 3.97 Å away), and lies 1.8 Å off the site, and one Mg atom has moved 2.4 Å away from the defect's site.", "At a charge of +2 it can rearrange, but the best such structure that was found misses being stable by 0.04 eV where it comes nearest: it has 2 Zn at 2.65 Å and 1 Se at 2.76 Å, where Se had 3 Zn at 2.46 Å and 1 Mg at 2.55 Å (of which 1 Mg is now 3.65 Å away and 1 Zn is now 4.00 Å away), and lies 1.1 Å off the site, and one Mg atom has moved 1.8 Å away from the defect's site.", "The defect's own relaxation in HSE06 gained 0.02 eV at +4, 0.02 eV at +3, 0.03 eV at +2, 0.01 eV at +1, 0.01 eV at 0, 0.00 eV at −1 and 0.01 eV at −2.", "The following capture's numbers are only for information, and aren't settled, since one of its two states isn't counted as stable. At a charge of +4 the defect can capture an electron from the conduction-band bottom, which frees 1.47 eV. The atoms then move, by 8.2 amu^½ Å in mass-weighted distance, and give 0.86 eV to phonons, so the emission peaks at 0.61 eV. Of that relaxation, 0.03 eV is the correction for the cell's size, mostly for the ions' polarisation beyond it. The motion and its forces are only those within the cell. By the forces that set off that motion, the phonons' mean energy is 13 meV, and so the Huang–Rhys factor is 65. That makes the band 0.25 eV wide at half its height in the cold, and 0.50 eV at 300 K. The two states' parabolas cross 0.11 eV up, which is the classical barrier to capture without light. Any error in HSE06's gap passes into these energies. This capture is at the level (+4/+3), 1.17 eV above the valence-band top and 1.47 eV below the conduction-band bottom. That isn't among the levels above, since the state at a charge of +3 misses being stable by 0.21 eV where it comes nearest. In that state, with one unpaired electron and 50% of the atoms' spin on one Sn, it has 3 Se at 2.80 to 3.40 Å, 1 Zn at 2.93 Å and 1 Mg at 3.33 Å, where Se had 3 Zn at 2.46 Å and 1 Mg at 2.55 Å (of which 2 Zn are now 3.83 to 3.90 Å away), and lies 1.4 Å off the site, and one Mg atom has moved 2.1 Å away from the defect's site.", "HSE06 often makes so wide a gap too narrow, by a few tenths of an eV or, in the widest, by over 2 eV, so levels may lie further from one edge or both than is given, and one just inside the true gap may be missed."], "on DD-RSH-CAM": ["Our DFT code then relaxed the perfect cell and ten of the defect's structures in DD-RSH-CAM, on the same lattice. The perfect cell's atoms moved by up to 0.02 Å, which gained 0.03 eV, and the defect's structures were given the same moves beforehand. The valence-band top and the gap of 3.37 eV are DD-RSH-CAM's by our DFT code for the crystal's own cell, whose atoms were relaxed likewise, but on a k-mesh and with its symmetry kept. That widened the gap by 0.01 eV. DD-RSH-CAM's share of exact exchange falls from 100% at short range to 17% at long range, which is the inverse of the crystal's electronic permittivity, and is half way between at 0.4 Å.", "At each structure's end our DFT code searched for a lower electronic state, with the net spin free. The atoms were held in that search, so it can miss a state that is lower only once they have moved. For the states that count it found none more than 0.03 eV lower.", "Last, this hybrid relaxed the defect straight from each supplied structure. At +4 that gave the state that counts, whose gain on relaxing is from there.", "With r²SCAN, VASP also relaxed the states that are stable or nearly so in a larger supercell, of 96 atoms whose images lie 14.1 Å apart, and corrected them likewise. That changed their energies by +0.49 eV at +4, +0.43 eV at +3, +0.09 eV at +2, 0.00 eV at +1, −0.04 eV at 0, +0.01 eV at −1 and +0.05 eV at −2. DD-RSH-CAM wasn't run in that cell, and its energies at those charges are given the same changes. A still larger cell might move a level by up to as much again, either way. Any other charge takes the change of the nearest one that was repeated.", "As the Fermi level rises through the gap, the defect's charge goes from +4 to +1, then 0, then −1, then −2. (+4/+1) lies 1.36 eV above the valence-band top and 2.02 eV below the conduction-band bottom. It takes more than one electron at once (negative U), and there the charge +3 lies 0.17 eV higher and +2 lies 0.07 eV higher. (+1/0) lies 1.57 eV above the valence-band top and 1.81 eV below the conduction-band bottom. (0/−1) lies 2.33 eV above the valence-band top and 1.04 eV below the conduction-band bottom. (−1/−2) lies 3.24 eV above the valence-band top and 0.14 eV below the conduction-band bottom.", "Counting from the valence-band top, the study from r²SCAN's energies, in HSE06's gap of 2.6 eV, has (+4/+1) at 0.86 eV; (+1/0) at 1.11 eV; (0/−1) at 1.82 eV. That puts (+4/+1) 1.78 eV, (+1/0) 1.53 eV and (0/−1) 0.82 eV below HSE06's conduction-band bottom.", "At a charge of −2, it has 3 Zn at 2.51 Å and 1 Mg at 2.62 Å, where Se had 3 Zn at 2.47 Å and 1 Mg at 2.53 Å. At a charge of −1, with one unpaired electron and 50% of the atoms' spin on one Sn, it has 3 Zn at 2.54 Å and 1 Mg at 2.79 Å, where Se had 3 Zn at 2.47 Å and 1 Mg at 2.53 Å. At a charge of 0, it has 3 Zn at 2.58 Å, 1 Se at 2.97 Å and 1 Mg at 3.02 Å, where Se had 3 Zn at 2.47 Å and 1 Mg at 2.53 Å, and lies 0.6 Å off the site, and one Zn atom has moved 0.8 Å off its site. At a charge of +1, with one unpaired electron and 46% of the atoms' spin on one Sn, it has 3 Zn at 2.59 to 2.76 Å, 1 Se at 2.87 Å and 1 Mg at 3.22 Å, where Se had 3 Zn at 2.47 Å and 1 Mg at 2.53 Å, and lies 0.7 Å off the site, and one Zn atom has moved 0.8 Å off its site. At a charge of +4, it has 3 Se at 2.74 Å and 1 Mg at 3.16 Å, where Se had 3 Zn at 2.47 Å and 1 Mg at 2.53 Å (of which 3 Zn are now 3.93 to 3.96 Å away), and lies 1.8 Å off the site, and one Mg atom has moved 2.4 Å away from the defect's site.", "At a charge of +2 it can rearrange, but the best such structure that was found misses being stable by 0.07 eV where it comes nearest: it has 2 Zn at 2.68 Å and 1 Se at 2.75 Å, where Se had 3 Zn at 2.47 Å and 1 Mg at 2.53 Å (of which 1 Mg is now 3.61 Å away and 1 Zn is now 3.97 Å away), and lies 1.1 Å off the site, and one Mg atom has moved 1.8 Å away from the defect's site.", "The defect's own relaxation in DD-RSH-CAM gained 0.05 eV at +4, 0.04 eV at +3, 0.04 eV at +2, 0.04 eV at +1, 0.03 eV at 0, 0.01 eV at −1 and 0.01 eV at −2.", "At a charge of +1 the defect can capture an electron from the conduction-band bottom, which frees 1.81 eV. The atoms then move, by 4.1 amu^½ Å in mass-weighted distance, and give 0.51 eV to phonons, so the emission peaks at 1.30 eV. Of that relaxation, 0.11 eV is the correction for the cell's size, mostly for the ions' polarisation beyond it. The motion and its forces are only those within the cell. By the forces that set off that motion, the phonons' mean energy is 21 meV, and so the Huang–Rhys factor is 24. That makes the band 0.24 eV wide at half its height in the cold, and 0.39 eV at 300 K. The two states' parabolas cross 0.84 eV up, which is the classical barrier to capture without light. Any error in DD-RSH-CAM's gap passes into these energies. Stiff modes rule the phonons' mean energy, so the Huang–Rhys factor is a lower bound. This hybrid's light, as it's calculated here, wasn't checked against measurement.", "That near the conduction-band bottom, and at so high a charge, (−1/−2) may not lie in the gap at all, given the error of the correction for the cell's size."]}, "run_times": ["HSE06 single point, with a search for lower states, in our DFT code, 2 runs (48 atoms): 113 to 321 s each on 8 vCPUs (AMD EPYC).", "HSE06 relaxation, with a search for lower states, in our DFT code, 11 runs (48 atoms): 54 to 2,843 s each on 8 vCPUs (AMD EPYC, Intel Xeon).", "HSE06 band edges of the host in our DFT code (8 atoms): 8 s on 16 vCPUs (AMD EPYC).", "HSE06 relaxation of the host's own cell in our DFT code (8 atoms): 14 s on 8 vCPUs (AMD EPYC).", "HSE06 band edges of the host in our DFT code (8 atoms): 13 s on 8 vCPUs (AMD EPYC).", "DD-RSH-CAM single point, with a search for lower states, in our DFT code, 2 runs (48 atoms): 151 to 212 s each on 8 vCPUs (AMD EPYC, Intel Xeon).", "DD-RSH-CAM relaxation, with a search for lower states, in our DFT code, 12 runs (48 atoms): 108 to 1,297 s each on 8 vCPUs (AMD EPYC, Intel Xeon).", "DD-RSH-CAM band edges of the host in our DFT code (8 atoms): 13 s on 16 vCPUs (AMD EPYC).", "DD-RSH-CAM relaxation of the host's own cell in our DFT code (8 atoms): 32 s on 8 vCPUs (Intel Xeon).", "DD-RSH-CAM band edges of the host in our DFT code (8 atoms): 18 s on 8 vCPUs (Intel Xeon).", "HSE06 single point of a reference in our DFT code, 2 runs (2 to 3 atoms): 12 to 17 s each on 8 vCPUs (AMD EPYC).", "r²SCAN single point, with a search for lower states, in our DFT code, 5 runs (48 atoms): 36 to 506 s each on 8 vCPUs (AMD EPYC, Intel Xeon).", "r²SCAN single point of a reference in our DFT code, 2 runs (2 to 3 atoms): 3 to 4 s each on 8 vCPUs (AMD EPYC).", "G₀W₀ of the host in our DFT code (8 atoms): 21 s on 16 vCPUs (Intel Xeon).", "G₀W₀ of a doped supercell in our DFT code, 2 runs (48 atoms): 53 to 133 s each on 16 vCPUs (AMD EPYC)."]}